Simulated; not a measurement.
{"formula": "K2Cu2Te5", "space_group": "Cmcm", "property": "orbital make-up of the electronic states", "method": {"name": "r²SCAN+rVV10, with Löwdin's projections of the states", "program": "our DFT code", "known_error": "In our tests on 61 crystals, our DFT code and VASP agreed within 0.05 eV on a centre and 1 point on a share nine times in ten, but another choice of orbitals often changes a share by 10 to 60% of itself, and typically moves a centre by 0.1 eV, or by 0.3 for an early metal's d and 0.7 for a metal's p."}, "notes": ["Our DFT code projects the states on free atoms' orbitals, made orthogonal by Löwdin's method, and our own script averages over energy, so counts and shares are approximate.", "A shell's centre is the mean energy of the middle 80% of its filled states, over all its element's atoms, and its marks are the means around their 10% and 90% points. Its count includes its share of the bonds, so a formally empty shell has one too.", "Energies are from the Fermi level, and states are counted down to −12 eV, or −17 for K 3p, Te 5s and Te 5p. A shell may have gaps between its marks, so its centre is a mean and needn't be a level. Weight in a distant band can pull a mark far out, and the centre too.", "Densities of states are of both spins, and are converged to about 5%, except beside narrow peaks and in dips. Those at the Fermi level are averaged over about 0.1 eV, so beside a steep edge they take in its tail.", "The empty d shell of K isn't projected on, though those of Ca, Sr and Ba are. So the other atoms' figures take in part of that weight, and can read up to about a fifth higher than they would beside one of those three.", "The rest of the states lies in shells that aren't named, such as most elements' outer s, or in no orbital, as between the atoms. Most metals' empty p shells aren't projected on, so their neighbours' counts and shares take in part of that weight.", "These states are calculated without spin–orbit coupling, which would split Te 5p.", "The remaining notes are on the crystal's structure and ground state.", "r²SCAN+rVV10 puts Cu's and Ag's filled d levels too high, so such a compound's gap is typically 0.6 to 1.1 eV too narrow, and can close."], "structure": {"cell": {"a": 11.336, "b": 7.699, "c": 11.95}, "sites": [["K", "8e", 0.2046, 0, 0], ["Cu", "8g", 0.1109, 0.4225, 0.25], ["Te", "4c", 0, 0.968, 0.25], ["Te", "8f", 0, 0.3451, 0.0636], ["Te", "8g", 0.1932, 0.7368, 0.25]], "relaxed_in": "r²SCAN+rVV10", "starting_structure": "a measured one from the Crystallography Open Database"}, "values": {"filled_shells": {"K 3p": {"electrons_per_atom": 6.0, "centre_eV": -14.33, "lower_mark_eV": -14.4, "upper_mark_eV": -14.2}, "Cu 3d": {"electrons_per_atom": 9.8, "centre_eV": -2.45, "lower_mark_eV": -3.6, "upper_mark_eV": -1.2}, "Te 5s": {"electrons_per_atom": 1.8, "centre_eV": -11.28, "lower_mark_eV": -12.9, "upper_mark_eV": -7.7}, "Te 5p": {"electrons_per_atom": 4.5, "centre_eV": -2.84, "lower_mark_eV": -5.3, "upper_mark_eV": -0.6}}, "states_at_the_fermi_level_per_eV_per_atom": 0.073, "mean_states_per_eV_per_atom_in_ranges_from_the_fermi_level": {"−1.5 to 0 eV": 0.65, "−0.3 to 0 eV": 0.57, "0 to 0.3 eV": 0.076, "0 to 1.5 eV": 0.22}, "shares_at_the_fermi_level_percent": {"Te 5p": 73, "Cu 3d": 21, "Te 5s": 2, "the rest": 4}, "states_at_the_fermi_level_per_eV_per_atom_of_its_element": {"Cu 3d": 0.069, "Te 5s": 0.003, "Te 5p": 0.095}}, "ground_state": {"method": "r²SCAN+rVV10", "program": "our DFT code", "energy_above_hull_meV_per_atom": 7, "magnetic_order": "none"}, "notes_on_the_results": {"notes": ["Within 1.5 eV of the Fermi level the density of states, per eV and atom and averaged over about 0.1 eV, is highest (0.93) at the lower end of that range. Within 1.5 eV of the Fermi level it is lowest (0.052) at +0.05 eV."]}, "run_times": {"this_property": ["Our DFT code, r²SCAN+rVV10 single point with density of states (18 atoms, 108 k-points, 726-point k-mesh for the density of states): 71 s on 16 vCPUs (AMD EPYC)."]}}